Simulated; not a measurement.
{"material": "amorphous Hf₀.₆B₀.₄O₁.₈ on GaN", "family": "amorphous insulators on GaN and silicon carbide", "design": {"channel": "GaN", "host": "Hf", "guest": "B", "share": 0.4, "nitrogen": 0}, "what": "one cell of amorphous Hf₀.₆B₀.₄O₁.₈", "formula": "Hf24B16O72", "method": "Quenched from the melt with the learned potential PET-MAD, which also gave the vibrations, and relaxed with its cell in r²SCAN (our DFT code). The gap with vibrations is from one snapshot, so its difference from the gap at rest is noisy. A gap is at Γ. It passes over one filled level for every 20 anions, and up to as many empty ones that are spread over fewer than ten atoms. The optical permittivity is from r²SCAN in VASP.", "check_against_measurements": {"summary": "Barriers for holes were compared with 18 photoemission values from three groups, mostly of simple oxides on GaN. A change of insulator within one group's values was 0.63 eV off, against 1.03 eV for predicting no change, but among the metal oxides alone it was hardly better than predicting no change. Barriers for electrons failed the same check (1.6 eV off, no better than no change), and oxynitrides, the interface's own dipole and the other properties are unchecked.", "properties": {"barrier for holes": {"bar": "missed, with an error in a change of 0.63 eV, where 0.5 was allowed and predicting no change gives 1.03", "least_change_taken_as_resolved": "0.65 eV"}}, "failed": {"barrier for electrons": "an error in a change of 1.63 eV, against a bar of 0.50 and 1.60 for predicting no change"}}, "known_limit": "Against 12 measured cases on GaN and SiC, ten of this method's conduction edges were within about 0.8 eV, as often high as low. MgO's was about 3 eV too low, and that of an oxide of Al and Ti 1.5 eV too high. So a change in the barrier for electrons between insulators was no better than predicting none.", "caveats": ["By our own rule, a cell is partly crystallised if its cations' strongest Bragg peak is over half a perfect crystal's. Glassy ones have 0.15 to 0.4 of it, and some lie between.", "The hybrid's gaps of these glasses can miss those of real films by about 2 eV either way. Silica's is 9.9 eV against a measured 8.9 (Afanas'ev and Stesmans, 2000), and MgO's barriers on GaN are 2.3 eV for holes and 0.1 for electrons, against a measured 1.2 and 2.8 (Supardan and colleagues, 2019)."], "quench_ps": 14.4, "partly_crystallised": false, "density_g_cm3": 6.722, "optical_permittivity_zz": 3.479, "gap_ev": {"r2scan": 4.807, "hse06": 5.937, "dielectric_dependent_pbe0": 7.072, "dielectric_dependent_pbe0_with_vibrations": 6.813}, "cations": {"B": {"anions_around": 3.25, "median_bond_angstrom": 1.394}, "Hf": {"anions_around": 6.417, "median_bond_angstrom": 2.129}}, "largest_force_left_ev_angstrom": 0.026, "structure_from_learned_potential": {"lattice_angstrom": [[11.181, 0.0, 0.0], [0.0, 11.181, 0.0], [0.0, 0.0, 11.181]], "sites_fractional": [["B", 0.2886, 0.0692, 0.5544], ["O", 0.4254, 0.124, 0.8372], ["Hf", 0.8208, 0.7541, 0.1221], ["O", 0.1523, 0.5649, 0.039], ["Hf", 0.7069, 0.7091, 0.656], ["B", 0.5409, 0.4148, 0.9906], ["B", 0.2745, 0.0985, 0.1577], ["O", 0.8127, 0.3934, 0.9307], ["O", 0.7501, 0.9604, 0.1778], ["O", 0.1751, 0.3594, 0.9693], ["O", 0.087, 0.9509, 0.6598], ["Hf", 0.6287, 0.0544, 0.2796], ["Hf", 0.9946, 0.1084, 0.6757], ["O", 0.878, 0.8093, 0.7063], ["O", 0.9274, 0.0502, 0.8249], ["O", 0.8965, 0.031, 0.54], ["O", 0.3344, 0.7179, 0.7964], ["Hf", 0.9543, 0.8526, 0.8713], ["O", 0.2959, 0.523, 0.8943], ["B", 0.7348, 0.6759, 0.4328], ["O", 0.7127, 0.1238, 0.5911], ["O", 0.5314, 0.6363, 0.6992], ["B", 0.248, 0.7511, 0.2477], ["Hf", 0.1057, 0.4001, 0.5815], ["O", 0.6616, 0.3237, 0.6549], ["O", 0.4838, 0.1732, 0.3382], ["O", 0.2272, 0.5186, 0.6323], ["O", 0.5727, 0.8592, 0.6494], ["O", 0.3415, 0.9984, 0.207], ["O", 0.6753, 0.7385, 0.8373], ["Hf", 0.1257, 0.2544, 0.1099], ["Hf", 0.3822, 0.545, 0.7249], ["O", 0.4875, 0.5839, 0.2968], ["O", 0.449, 0.7256, 0.9804], ["O", 0.6158, 0.7127, 0.4708], ["Hf", 0.8293, 0.2902, 0.3057], ["B", 0.807, 0.5575, 0.2612], ["O", 0.324, 0.7279, 0.1482], ["Hf", 0.9615, 0.8474, 0.548], ["O", 0.3631, 0.5098, 0.4498], ["O", 0.532, 0.078, 0.1144], ["O", 0.552, 0.2903, 0.9908], ["Hf", 0.5074, 0.7984, 0.8124], ["B", 0.7263, 0.2049, 0.6885], ["O", 0.8163, 0.7678, 0.4864], ["O", 0.3074, 0.7921, 0.3593], ["B", 0.7905, 0.0894, 0.5063], ["Hf", 0.8145, 0.4305, 0.6066], ["Hf", 0.5163, 0.6444, 0.135], ["Hf", 0.4406, 0.9019, 0.0833], ["O", 0.2004, 0.3923, 0.2023], ["B", 0.0487, 0.8538, 0.2733], ["O", 0.3561, 0.937, 0.7594], ["O", 0.7609, 0.4502, 0.2843], ["Hf", 0.2242, 0.8229, 0.6864], ["Hf", 0.5721, 0.1161, 0.9304], ["B", 0.2053, 0.4735, 0.9686], ["O", 0.8909, 0.6955, 0.9634], ["Hf", 0.2521, 0.7029, 0.9622], ["O", 0.3423, 0.7231, 0.5781], ["O", 0.5801, 0.4924, 0.9097], ["O", 0.9815, 0.3295, 0.2233], ["O", 0.0573, 0.9075, 0.3859], ["O", 0.8528, 0.2459, 0.7079], ["O", 0.0995, 0.4893, 0.4219], ["O", 0.0662, 0.9359, 0.985], ["O", 0.2157, 0.0813, 0.0373], ["O", 0.2232, 0.1221, 0.4688], ["O", 0.6731, 0.2327, 0.2222], ["O", 0.3247, 0.1216, 0.6568], ["O", 0.3336, 0.2112, 0.1416], ["O", 0.1591, 0.8503, 0.2157], ["O", 0.1016, 0.243, 0.6599], ["O", 0.4823, 0.3758, 0.3385], ["Hf", 0.8523, 0.2201, 0.9067], ["O", 0.9754, 0.4718, 0.6591], ["O", 0.7531, 0.1022, 0.0128], ["Hf", 0.2296, 0.9795, 0.3539], ["Hf", 0.752, 0.5608, 0.9124], ["O", 0.949, 0.8158, 0.2255], ["O", 0.5531, 0.8139, 0.1815], ["O", 0.5508, 0.9524, 0.3969], ["O", 0.7581, 0.5694, 0.5085], ["O", 0.4605, 0.3898, 0.6941], ["O", 0.8243, 0.8998, 0.0001], ["O", 0.4894, 0.4512, 0.0983], ["O", 0.9056, 0.5794, 0.1899], ["O", 0.17, 0.1141, 0.2377], ["O", 0.1764, 0.6492, 0.286], ["O", 0.2731, 0.8877, 0.9899], ["B", 0.1789, 0.9681, 0.0039], ["Hf", 0.4947, 0.2734, 0.1721], ["O", 0.1203, 0.7665, 0.8331], ["O", 0.7548, 0.6627, 0.3055], ["O", 0.6883, 0.6327, 0.078], ["O", 0.3155, 0.9484, 0.5273], ["B", 0.3696, 0.0598, 0.7527], ["O", 0.6852, 0.1647, 0.8021], ["B", 0.4874, 0.2707, 0.4095], ["B", 0.7787, 0.9936, 0.0638], ["Hf", 0.4838, 0.8266, 0.4956], ["B", 0.4437, 0.4957, 0.3636], ["O", 0.1068, 0.7384, 0.5587], ["O", 0.8771, 0.3265, 0.4718], ["O", 0.7728, 0.1112, 0.3866], ["O", 0.5421, 0.936, 0.9328], ["B", 0.5385, 0.3303, 0.6277], ["O", 0.5037, 0.269, 0.527], ["O", 0.9843, 0.2098, 0.0134], ["Hf", 0.2297, 0.6319, 0.4636], ["Hf", 0.078, 0.5001, 0.2387], ["O", 0.7693, 0.5571, 0.7357]]}, "structure_after_r2scan": {"lattice_angstrom": [[10.794, -0.102, -0.082], [-0.102, 11.168, 0.118], [-0.082, 0.118, 11.496]], "sites_fractional": [["B", 0.2975, 0.0706, 0.551], ["O", 0.4114, 0.126, 0.8411], ["Hf", 0.8002, 0.7545, 0.1278], ["O", 0.1583, 0.5652, 0.0388], ["Hf", 0.7075, 0.7093, 0.6571], ["B", 0.5345, 0.4124, 0.9868], ["B", 0.2738, 0.0891, 0.1574], ["O", 0.8205, 0.3941, 0.9262], ["O", 0.7718, 0.9928, 0.1871], ["O", 0.179, 0.358, 0.9781], ["O", 0.0905, 0.9566, 0.6508], ["Hf", 0.6334, 0.0602, 0.2801], ["Hf", 0.9935, 0.1068, 0.679], ["O", 0.8775, 0.8135, 0.7026], ["O", 0.9291, 0.048, 0.828], ["O", 0.8905, 0.0352, 0.5434], ["O", 0.331, 0.7194, 0.7911], ["Hf", 0.9369, 0.8511, 0.8759], ["O", 0.2808, 0.5256, 0.8804], ["B", 0.7306, 0.6745, 0.438], ["O", 0.7023, 0.1209, 0.6012], ["O", 0.533, 0.6357, 0.7073], ["B", 0.2607, 0.7552, 0.2537], ["Hf", 0.0884, 0.3887, 0.5642], ["O", 0.6545, 0.3227, 0.6524], ["O", 0.4849, 0.1739, 0.3379], ["O", 0.2215, 0.5106, 0.613], ["O", 0.5726, 0.8567, 0.648], ["O", 0.3459, 0.992, 0.2068], ["O", 0.6836, 0.7451, 0.8367], ["Hf", 0.129, 0.2534, 0.1178], ["Hf", 0.3727, 0.5476, 0.7161], ["O", 0.4997, 0.5795, 0.2843], ["O", 0.4429, 0.721, 0.9766], ["O", 0.6071, 0.7051, 0.4737], ["Hf", 0.8356, 0.294, 0.3192], ["B", 0.8091, 0.5583, 0.2759], ["O", 0.348, 0.7434, 0.1631], ["Hf", 0.9595, 0.8539, 0.5452], ["O", 0.3746, 0.5231, 0.4434], ["O", 0.5374, 0.0743, 0.116], ["O", 0.5486, 0.2892, 0.9937], ["Hf", 0.5095, 0.8015, 0.8128], ["B", 0.7188, 0.205, 0.6925], ["O", 0.8114, 0.7711, 0.4866], ["O", 0.3137, 0.7962, 0.3674], ["B", 0.7808, 0.0941, 0.5165], ["Hf", 0.8131, 0.4337, 0.6159], ["Hf", 0.5162, 0.6344, 0.1243], ["Hf", 0.45, 0.8959, 0.0873], ["O", 0.208, 0.3916, 0.2054], ["B", 0.0451, 0.8523, 0.2721], ["O", 0.3551, 0.9382, 0.7578], ["O", 0.7638, 0.4506, 0.31], ["Hf", 0.2223, 0.8239, 0.6795], ["Hf", 0.5653, 0.1181, 0.9323], ["B", 0.2045, 0.4732, 0.9666], ["O", 0.8849, 0.6976, 0.9714], ["Hf", 0.2421, 0.7063, 0.9468], ["O", 0.3421, 0.7158, 0.5825], ["O", 0.5767, 0.4895, 0.9071], ["O", 0.9825, 0.3262, 0.2259], ["O", 0.0533, 0.9089, 0.381], ["O", 0.8508, 0.2455, 0.7089], ["O", 0.0947, 0.4936, 0.4119], ["O", 0.0612, 0.9183, 0.9883], ["O", 0.2084, 0.0712, 0.0449], ["O", 0.2384, 0.125, 0.4617], ["O", 0.6787, 0.2413, 0.2232], ["O", 0.3354, 0.1221, 0.6509], ["O", 0.3334, 0.2044, 0.1387], ["O", 0.1616, 0.8468, 0.2211], ["O", 0.1073, 0.238, 0.6539], ["O", 0.4718, 0.376, 0.3314], ["Hf", 0.8567, 0.2201, 0.9053], ["O", 0.9818, 0.4674, 0.6648], ["O", 0.7525, 0.1068, 0.0078], ["Hf", 0.2343, 0.9794, 0.3543], ["Hf", 0.7563, 0.5583, 0.9131], ["O", 0.942, 0.8142, 0.2231], ["O", 0.5999, 0.8039, 0.1483], ["O", 0.5527, 0.9407, 0.382], ["O", 0.7592, 0.5696, 0.5149], ["O", 0.4495, 0.3918, 0.6843], ["O", 0.8126, 0.9031, 0.0116], ["O", 0.4788, 0.4489, 0.0895], ["O", 0.9054, 0.5773, 0.2012], ["O", 0.1703, 0.1079, 0.2395], ["O", 0.1937, 0.6463, 0.2829], ["O", 0.2764, 0.8843, 0.9922], ["B", 0.1762, 0.9587, 0.0086], ["Hf", 0.4961, 0.2763, 0.172], ["O", 0.1121, 0.771, 0.8255], ["O", 0.7535, 0.662, 0.3139], ["O", 0.6924, 0.6065, 0.0797], ["O", 0.3175, 0.9471, 0.53], ["B", 0.3679, 0.0615, 0.7515], ["O", 0.6765, 0.1672, 0.8038], ["B", 0.4807, 0.2729, 0.4042], ["B", 0.7835, 0.0047, 0.0702], ["Hf", 0.4811, 0.8255, 0.495], ["B", 0.4475, 0.4989, 0.3557], ["O", 0.1036, 0.7417, 0.5536], ["O", 0.9026, 0.3337, 0.4842], ["O", 0.7624, 0.1264, 0.4016], ["O", 0.5374, 0.937, 0.9324], ["B", 0.5275, 0.3323, 0.6206], ["O", 0.4944, 0.2772, 0.5189], ["O", 0.9859, 0.2074, 0.0172], ["Hf", 0.2263, 0.6283, 0.4632], ["Hf", 0.0851, 0.5043, 0.2339], ["O", 0.7738, 0.558, 0.7389]]}, "run_times": ["r²SCAN and HSE06 on the channel's crystal in our DFT code (4 atoms): 11 s on 16 vCPUs (Intel Xeon).", "melt, quench and vibrations of the glass with PET-MAD, 6 runs (112 atoms): 1,293 to 2,456 s each on 4 vCPUs (AMD EPYC, Intel Xeon).", "r²SCAN relaxation of the glass in our DFT code, 6 runs (112 atoms): 254 to 1,064 s each on 16 vCPUs (AMD EPYC, Intel Xeon).", "levels of the glass in our DFT code, once with HSE06 and twice with dielectric-dependent PBE0, 6 runs (112 atoms): 406 to 943 s each on 16 vCPUs (AMD EPYC, Intel Xeon).", "melt and quench of the insulator on the channel with PET-MAD, 10 runs (289 atoms): 591 to 1,967 s each on 16 vCPUs (AMD EPYC, Intel Xeon).", "r²SCAN relaxation of the stack in our DFT code, 10 runs (379 atoms): 438 to 1,733 s each on 16 vCPUs (Intel Xeon)."]}